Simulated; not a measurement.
{"formula": "Ag3PO4", "space_group": "P-43n", "property": "core-level shift in X-ray photoemission", "of": {"line": "P 2p", "reference": "CoP, in space group 62"}, "method": {"name": "r²SCAN without spin–orbit coupling, with a core electron taken out of one atom in a supercell of 32 atoms, and the valence electrons relaxed (ΔSCF). Our own script subtracts the reference crystal's result", "program": "VASP 6.6.1, with our DFT code and pydefect 0.10.1 for a charged supercell's images", "known_error": "In our tests on 16 lines of oxides with a gap, 11 shifts were 0.4 to 1.5 eV above the measured ones, by 1.1 on average, and the others, which were Ti's and those of the narrow-gap Bi₂O₂Se, were up to 0.8 below them."}, "notes": ["The hole leaves the supercell charged. The screening part includes a correction of +0.67 eV for its periodic images, with the electrons' permittivity of 4.1 that our DFT code gives in r²SCAN.", "Where P is bonded to oxygen or fluorine, as here, its line is less sure than usual. In our tests on oxides, a second code's shifts differed from VASP's by 0.3 to 0.5 eV.", "Counted from the valence band's top, as the known error's measurements of such crystals are too, a shift tells as much of that top as of the atom's charge. Counted from the Fermi level, as most spectra are, the line would lie higher by up to that top's real distance from the conduction band. The top is r²SCAN's, whose error differs between kinds of state, so a small shift between two crystals with unlike tops may be the functional's.", "A positive shift is a higher binding energy than the reference's. The initial-state part is from the level's depth in the ground state, and the screening part is positive where the hole is screened less well than in the reference. Satellites, vibrations and surfaces are left out.", "The level's depth is from the crystal's own cell, and the screening part from two runs of the supercell with the same settings, with the hole and without. There the hole's atom is a species of its own, and the others may have softer PAW files.", "The reference was calculated at its measured structure.", "The remaining notes are on the crystal's structure and ground state.", "A real form can lie above another if it is made at high pressure or temperature. DFT can also misrank two forms, as r²SCAN puts rutile above anatase, and hcp Co above bcc.", "r²SCAN puts Cu's and Ag's filled d levels too high, so such a compound's gap is typically 0.8 to 1.5 eV too narrow, and can close."], "caution": "The crystal's structure or ground state is in some doubt; see the notes after the results.", "values": {"binding_energy_from_the_valence_band_top_eV": 131.82, "binding_energy_shift_eV": 2.32, "initial_state_part_eV": 0.14, "screening_part_eV": 2.18, "counted_from": "the valence band's top", "reference_counted_from": "the Fermi level"}, "structure": {"cell": {"a": 6.019}, "sites": [["Ag", "6c", 0.25, 0.5, 0], ["P", "2a", 0, 0, 0], ["O", "8e", 0.1488, 0.1488, 0.1488]], "relaxed_in": "r²SCAN", "starting_structure": "a measured one from the Crystallography Open Database"}, "ground_state": {"method": "r²SCAN", "program": "our DFT code", "energy_above_hull_meV_per_atom": 12, "magnetic_order": "none"}, "notes_on_the_results": {"notes": ["The remaining notes are on the crystal's structure and ground state.", "The crystal lies 12 meV per atom above another structure of this formula, one built by analogy with a form of Ag₃VO₄, in space group C2/c."]}, "run_times": {"this_property": ["Our DFT code, r²SCAN DFPT permittivity and Born charges with their ground state (16 atoms, 128 k-points, 128-point k-mesh for the field's response in a reduced basis): 66 s on 16 vCPUs (AMD EPYC).", "pydefect, image-charge correction: 2 s on 4 vCPUs (AMD EPYC).", "Its runs, timed or not, include those on its reference."]}}